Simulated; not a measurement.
{"series": "Capture at the levels of O_i in Hf₀.₅Zr₀.₅O₂ in hafnia's polar orthorhombic form, with Hf and Zr in alternate (001) planes", "what_changes": "the charge", "about": "These values are gathered from the members' own records, and the series may have further members that aren't given here. A pair of members is compared in the methods that have both. The methods disagree on it if two put it in opposite orders, each by more than any stated margin, and it's otherwise too close to tell if one is within that margin. Signs are counted likewise. A percentage is null where the mean size is within the margin. Agreement between methods doesn't show that they're right.", "quantities": [{"quantity": "the level above the valence band, in eV", "methods_and_checks": ["DFT, in supercells of 120 to 224 sites, with the screened hybrid HSE06, r²SCAN with 1/ε∞ of exact exchange (DD-r²SCAN), the middle-range hybrid HISS and plain r²SCAN. Each has its own band edges and its own curves, along the line between the two charges' minima. A small v is a vacancy. HSE06's levels passed their lab check, missing 55 measured ones, mostly in Si, Ge and GaN, by 0.13 eV on average (10% of the gap), while HISS's and r²SCAN's failed it. HSE06's differences within a host missed by 0.14 eV, nearly their own mean size, its only three in oxides were about 0.4 eV too shallow, and no gate oxide or silicon nitride was checked."], "members": [{"member": "(+1/0)", "note": "+1 is never the stable charge. Its own record has further notes.", "HSE06": 0.82, "DD-r²SCAN": 1.13, "HISS": 1.26, "r²SCAN": 0.17}, {"member": "(0/-1)", "note": "-1 is never the stable charge. Its own record has further notes.", "HSE06": 2.89, "DD-r²SCAN": 3.11, "HISS": 3.56, "r²SCAN": 1.85}, {"member": "(-1/-2)", "note": "-1 is never the stable charge.", "HSE06": 1.75, "DD-r²SCAN": 2.12, "HISS": 2.23, "r²SCAN": 1.07}], "agreement": {"margin": 0.03, "all methods": {"on_each_member's_sign": {"agree": 3, "disagree": 0}, "on_each_pair's_order": {"agree": 3, "disagree": 0}}, "DD-r²SCAN against HSE06": {"on_each_member's_sign": {"agree": 3, "disagree": 0}, "on_each_pair's_order": {"agree": 3, "disagree": 0}, "mean_difference": 0.3, "mean_absolute_difference_as_percent_of_the_mean_size": 16.5, "mean_absolute_difference_in_changes_between_members_as_percent_of_their_mean_size": 7.2}, "HISS against HSE06": {"on_each_member's_sign": {"agree": 3, "disagree": 0}, "on_each_pair's_order": {"agree": 3, "disagree": 0}, "mean_difference": 0.53, "mean_absolute_difference_as_percent_of_the_mean_size": 29.1, "mean_absolute_difference_in_changes_between_members_as_percent_of_their_mean_size": 11.1}, "r²SCAN against HSE06": {"on_each_member's_sign": {"agree": 3, "disagree": 0}, "on_each_pair's_order": {"agree": 3, "disagree": 0}, "mean_difference": -0.79, "mean_absolute_difference_as_percent_of_the_mean_size": 43.4, "mean_absolute_difference_in_changes_between_members_as_percent_of_their_mean_size": 18.8}}}, {"quantity": "the mean of the two charges' relaxation energies, in eV", "methods_and_checks": ["DFT, in supercells of 120 to 224 sites, with the screened hybrid HSE06, r²SCAN with 1/ε∞ of exact exchange (DD-r²SCAN), the middle-range hybrid HISS and plain r²SCAN. Each has its own band edges and its own curves, along the line between the two charges' minima. A small v is a vacancy. These missed their lab check: 20 in HSE06, mostly in GaN, were too large by 0.17 eV on average (53% of their mean), as an offset and not a factor, though changes within a host were good to 28%."], "members": [{"member": "(+1/0)", "note": "+1 is never the stable charge. Its own record has further notes. r²SCAN's rests on an extended curve.", "HSE06": 1.19, "DD-r²SCAN": 1.24, "HISS": 1.42, "r²SCAN": 0.87}, {"member": "(0/-1)", "note": "-1 is never the stable charge. Its own record has further notes. HSE06's, DD-r²SCAN's, HISS's and r²SCAN's rest on an extended curve.", "HSE06": 3.41, "DD-r²SCAN": 3.51, "HISS": 3.94, "r²SCAN": 2.82}, {"member": "(-1/-2)", "note": "-1 is never the stable charge. r²SCAN's rests on an extended curve.", "HSE06": 1.66, "DD-r²SCAN": 1.71, "HISS": 1.85, "r²SCAN": 1.4}], "agreement": {"margin": 0.03, "all methods": {"on_each_member's_sign": {"agree": 3, "disagree": 0}, "on_each_pair's_order": {"agree": 3, "disagree": 0}}, "DD-r²SCAN against HSE06": {"on_each_member's_sign": {"agree": 3, "disagree": 0}, "on_each_pair's_order": {"agree": 3, "disagree": 0}, "mean_difference": 0.0667, "mean_absolute_difference_as_percent_of_the_mean_size": 3.2, "mean_absolute_difference_in_changes_between_members_as_percent_of_their_mean_size": 2.3}, "HISS against HSE06": {"on_each_member's_sign": {"agree": 3, "disagree": 0}, "on_each_pair's_order": {"agree": 3, "disagree": 0}, "mean_difference": 0.317, "mean_absolute_difference_as_percent_of_the_mean_size": 15.2, "mean_absolute_difference_in_changes_between_members_as_percent_of_their_mean_size": 15.3}, "r²SCAN against HSE06": {"on_each_member's_sign": {"agree": 3, "disagree": 0}, "on_each_pair's_order": {"agree": 3, "disagree": 0}, "mean_difference": -0.39, "mean_absolute_difference_as_percent_of_the_mean_size": 18.7, "mean_absolute_difference_in_changes_between_members_as_percent_of_their_mean_size": 14.9}}}, {"quantity": "the classical barrier to capturing an electron, in eV, where the level is in the gap and the curves give one under 2.5", "methods_and_checks": ["DFT, in supercells of 120 to 224 sites, with the screened hybrid HSE06, r²SCAN with 1/ε∞ of exact exchange (DD-r²SCAN), the middle-range hybrid HISS and plain r²SCAN. Each has its own band edges and its own curves, along the line between the two charges' minima. A small v is a vacancy. These missed their lab check: half of 16 in HSE06 were 0.12 to 2.3 eV where the measured activation energy is under 0.09, so a high one doesn't show that the real capture is slow."], "members": [{"member": "(+1/0)", "note": "+1 is never the stable charge. Its own record has further notes. r²SCAN's rests on an extended curve."}, {"member": "(0/-1)", "note": "-1 is never the stable charge. Its own record has further notes. HSE06's, DD-r²SCAN's, HISS's and r²SCAN's rest on an extended curve.", "DD-r²SCAN": 0.05, "r²SCAN": 0.07}, {"member": "(-1/-2)", "note": "-1 is never the stable charge."}]}, {"quantity": "the classical barrier to capturing a hole, in eV, where the level is in the gap and the curves give one under 2.5", "methods_and_checks": ["DFT, in supercells of 120 to 224 sites, with the screened hybrid HSE06, r²SCAN with 1/ε∞ of exact exchange (DD-r²SCAN), the middle-range hybrid HISS and plain r²SCAN. Each has its own band edges and its own curves, along the line between the two charges' minima. A small v is a vacancy. These missed their lab check: half of 16 in HSE06 were 0.12 to 2.3 eV where the measured activation energy is under 0.09, so a high one doesn't show that the real capture is slow."], "members": [{"member": "(+1/0)", "note": "+1 is never the stable charge. Its own record has further notes. HSE06's, DD-r²SCAN's and r²SCAN's rest on an extended curve.", "HSE06": 0.02, "DD-r²SCAN": 0.0, "HISS": 0.0}, {"member": "(0/-1)", "note": "-1 is never the stable charge. Its own record has further notes.", "HSE06": 0.0, "DD-r²SCAN": 0.01, "HISS": 0.0, "r²SCAN": 0.02}, {"member": "(-1/-2)", "note": "-1 is never the stable charge. HSE06's, DD-r²SCAN's, HISS's and r²SCAN's rest on an extended curve.", "HSE06": 0.02, "DD-r²SCAN": 0.09, "HISS": 0.06, "r²SCAN": 0.0}]}]}